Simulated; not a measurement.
{"formula": "Zr3RuZn2", "space_group": "P-3m1", "property": "plasma frequency and Fermi velocity", "method": {"name": "r²SCAN", "program": "The DFT code and BoltzTraP2 26.3.1", "known_error": "In our tests on 28 metals, its plasma frequencies missed the measured ones by 13% in the median and were mostly too high, most of all in the magnets Fe and FeSn, at 1.7 and 2.6 times the measured."}, "notes": ["BoltzTraP2 interpolated the bands from 1588 irreducible k-points. The sums over the Fermi surface are at 300 K, without spin–orbit coupling. The plasma frequency is Drude's, unscreened. All electrons are taken to have one mean free path λ, which isn't calculated. Correlations that make electrons heavier are left out."], "structure": {"cell": {"a": 4.654, "c": 5.764}, "sites": [["Zr", "1a", 0, 0, 0], ["Zr", "2d", "1/3", "2/3", 0.3322], ["Ru", "1b", 0, 0, 0.5], ["Zn", "2d", "1/3", "2/3", 0.8252]], "relaxed_in": "r²SCAN", "starting_structure": "a calculated one from the Alexandria database"}, "values": {"plasma_frequency_eV": 2.01, "rms_fermi_velocity_1e5_m_per_s": 2.65, "resistivity_times_mean_free_path_1e-16_ohm_m2": 36.1, "lowest_plasma_frequency_eV": 1.66, "highest_plasma_frequency_eV": 2.16, "resistivity_times_mean_free_path_along_best_axis_1e-16_ohm_m2": 32.1, "resistivity_times_mean_free_path_along_worst_axis_1e-16_ohm_m2": 47.8}, "ground_state": {"method": "r²SCAN", "program": "dft", "energy_above_hull_meV_per_atom": 54, "magnetic_order": "none"}, "notes_on_the_results": {"notes": ["The plasma frequency is 2.16 eV in the ab plane and 1.66 along c, with a root mean square of 2.01. On their own k-mesh, these sums have 0.40 states per eV and atom at the Fermi level.", "The resistivity times λ is 32.1 × 10⁻¹⁶ Ω m² in the ab plane and 47.8 along c, with a harmonic mean of 36.1."]}, "run_times": {"this_property": ["r²SCAN single point with band energies, 2 runs (6 atoms, 525 k-points): 19 s (bands at 94 k-points) and 24 s (bands at 231 k-points) on 4 vCPUs (Intel Xeon).", "r²SCAN single point with band energies, 5 runs (6 atoms, 525 k-points): from 5 s (bands at 320 k-points) to 13 s (bands at 606 k-points) on 16 vCPUs, summing to 48 s.", "BoltzTraP2, band interpolation and Boltzmann transport, 4 runs (6 atoms, 4 bands): from 3 s (94 irreducible k-points) to 14 s (1,588 irreducible k-points) on 4 vCPUs (Intel Xeon), summing to 25 s.", "Together these used 17 vCPU-minutes."]}}